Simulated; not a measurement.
{"formula": "ThFe4Al8", "space_group": "I4/mmm", "property": "electric field gradients and quadrupole couplings", "method": {"name": "r²SCAN", "program": "dft", "known_error": "In our tests on 74 crystals, none a known magnet or with a U, 83 quadrupole couplings lay typically 10% from the measured ones, but small ones can be far off, and in four salts with nearly degenerate d orbitals Fe's Mössbauer splittings were mostly 1.6 to 3 times too large."}, "notes": ["The gradients are for atoms at rest. Vzz is the tensor's principal value of largest size. A coupling is the size of eQVzz/h, for the isotope's tabulated quadrupole moment Q (Stone, IAEA, INDC(NDS)-0833, 2021). A site's number counts its element's sites in the structure's order.", "Spin–orbit coupling is left out, which can move the gradients at and beside Th. In our tests it moved some heavy elements' by next to nothing, and Bi's in Bi₂Se₃ by over half.", "We haven't compared a gradient at Th with measurement, so the known error doesn't cover it.", "The gradients are those of the magnetic state, whose order, uneven filling of the orbitals or slight distortion can give a site a gradient or an asymmetry that the structure's symmetry forbids. Where it makes a site's atoms differ, the largest is given. An NQR line leaves out the hyperfine field of that order, which would split it.", "The remaining notes are on the crystal's structure and ground state.", "r²SCAN can give a metal moments that are too large, or that the real one lacks, and can choose the wrong order."], "caution": "Some of these results are doubtful; see the notes after them.", "structure": {"cell": {"a": 8.841, "c": 5.008}, "sites": [["Th", "2a", 0, 0, 0], ["Fe", "8f", 0.25, 0.25, 0.25], ["Al", "8i", 0.3477, 0, 0], ["Al", "8j", 0.275, 0.5, 0]], "relaxed_in": "r²SCAN", "starting_structure": "a calculated one from the Materials Project"}, "values": {"sites": {"Th": {"Vzz_1e21_V_per_m2": 24.2, "asymmetry": 0.0, "isotope": "229Th", "quadrupole_coupling_size_MHz": 1820, "highest_NQR_line_MHz": 546}, "Fe": {"Vzz_1e21_V_per_m2": -2.27, "asymmetry": 0.32}, "Al1": {"Vzz_1e21_V_per_m2": 1.99, "asymmetry": 0.51, "Vzz_axis": "along c", "isotope": "27Al", "quadrupole_coupling_size_MHz": 7.07, "highest_NQR_line_MHz": 2.03}, "Al2": {"Vzz_1e21_V_per_m2": 2.89, "asymmetry": 0.64, "Vzz_axis": "at right angles to c", "isotope": "27Al", "quadrupole_coupling_size_MHz": 10.2, "highest_NQR_line_MHz": 2.88}}}, "ground_state": {"method": "r²SCAN", "program": "dft", "energy_above_hull_meV_per_atom": 0, "magnetic_order": "antiferromagnetic"}, "notes_on_the_results": {"notes": ["By Löwdin's projections, Al1's p orbital along the axis of Vzz holds 0.67 electrons, and the two across it 0.81 each on average; Al2's p orbital along the axis of Vzz holds 0.66 electrons, and the two across it 0.84 each on average. These counts move charge from anions to cations, so they compare only between sites with like neighbours, and to about 0.03 electron. In our tests an imbalance of under 0.2 electron followed the gradient poorly.", "At Th and Fe, a coarser mesh of k-points may change the gradient by up to a quarter, or by 0.04 × 10²¹ V/m² where it is small."]}, "run_times": {"this_property": ["r²SCAN single point with electric field gradients, 2 runs (13 atoms, spin-polarised): 36 s (500 k-points) and 42 s (1,215 k-points) on 16 vCPUs (AMD EPYC).", "r²SCAN single point (13 atoms, 500 k-points, spin-polarised): 38 s on 16 vCPUs (AMD EPYC).", "Together these used 31 vCPU-minutes."]}}